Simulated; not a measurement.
{"formula": "Cs2UI4Br2", "space_group": "P-1", "property": "magnetic ordering temperature, exchange couplings and magnons", "method": {"name": "r²SCAN+U (U = 1 eV on uranium) fit to collinear orders' energies, with a classical Monte Carlo", "program": "The DFT code and UppASD 6.0.2", "known_error": "Our tests had too few crystals with such spins to give its error."}, "notes": ["These values belong to the calculated collinear order, which may well not be the real one, and another order would have others.", "The couplings are from the energies of collinear orders, with the relaxed crystal held. 14 runs were made, in cells of up to 18 atoms. The k-meshes have 12 to 18 points.", "The Curie–Weiss temperature is much rougher than an ordering temperature, and can have the wrong sign where couplings compete.", "With the same couplings, quantum spins S would have mean-field and Curie–Weiss temperatures (S + 1)/S times as large as these classical ones.", "With a U the couplings and magnons may still be too strong. Classical spins order too low, which can hide that in the temperature.", "The remaining notes are on the crystal's structure and ground state.", "The ground state's moments on uranium are the spins alone, without the orbital moments that spin–orbit coupling brings. The real moments on uranium, and their order, may be quite different, or they may vanish.", "An order of f orbitals can distort a crystal far more here than it really does.", "In our tests on UO₂, CeO₂ and CeF₃, the gap in r²SCAN+U was about 1 to 3 eV too narrow (against the measured gaps in Chen and Kaltsoyannis, J. Phys. Chem. C 126, 11426, 2022; Lukens et al., Chemical Science, 2023; and Itoh et al., Journal of Luminescence, 2009).", "With spin–orbit coupling a gap in r²SCAN+U is usually too narrow, so it needn't be nearer the real one than the gap without.", "r²SCAN+U can choose the wrong magnetic order, or give one to a crystal that really has none."], "caution": "Some of these results are doubtful; see the notes after them.", "values": {"curie_temperature_K": null}, "structure": {"cell": {"a": 6.902, "b": 8.14, "c": 8.223, "alpha": 62.86, "beta": 85.55, "gamma": 85.17}, "sites": [["Cs", "2i", 0.2762, 0.3256, 0.3536], ["U", "1a", 0, 0, 0], ["I", "2i", 0.2132, 0.3525, 0.8576], ["I", "2i", 0.2243, 0.83, 0.3522], ["Br", "2i", 0.2788, 0.8591, 0.8337]], "relaxed_in": "r²SCAN+U (U = 1 eV on uranium)", "starting_structure": "a calculated one from the Alexandria database"}, "ground_state": {"method": "r²SCAN+U", "program": "dft", "energy_above_hull_meV_per_atom": 10, "magnetic_order": "ferromagnetic", "kind_of_order_is_decided_in_this_method": false}, "notes_on_the_results": {"notes": ["Because of the f moments of U, none of the figures below is given as a value.", "They are fitted to E = −Σ J e·e over pairs of unit vectors, so a positive J favours parallel spins. There are 4 couplings, out to 8.5 Å, which take in those of longer bonds. The fit misses the energies by 0.00 meV per spin, where those energies span 0.27 meV per spin. The spins are U 2.0 μB, by the orders' net moments. Spin–orbit coupling is left out, and the functional describes the f moments of U badly, so what follows may be far from the truth. One of the orders lies 0.21 meV per spin below the calculated order.", "The chief couplings in meV, each with the first atom's number of such neighbours: U–U −0.02 (2 at 6.90 Å), −0.09 (2 at 8.14 Å), +0.01 (2 at 8.22 Å), +0.02 (2 at 8.53 Å).", "All of one atom's couplings add up to: U −0.16 meV.", "Cooled in UppASD, the model ends in another collinear order, 0.21 meV per spin below this order. In that state the U–U pairs at 6.90 Å that are parallel in this order have a mean cosine of −1.00, and the U–U pairs at 8.14 Å that are parallel in this order have a mean cosine of −1.00.", "In a classical Monte Carlo (UppASD) the cooled state orders at 0.51 K, against 0.96 K in mean field. That state isn't the collinear order that was calculated. The Curie–Weiss temperature is −0.63 K for these classical spins.", "The remaining notes are on the crystal's structure and ground state.", "The crystal's relaxation began in space group C2/m with 9 atoms in the primitive cell, and didn't keep that symmetry.", "The magnetic order is undecided, since the lowest states are too close to rank with confidence.", "The gap depends on the order: in r²SCAN+U and on the same k-points, another state, with opposed spins and no net moment, has a gap that is 0.14 eV wider."]}, "run_times": {"this_property": ["r²SCAN+U single point, 14 runs (18 atoms, spin-polarised): from 33 s to 1.9 min (both of those: 12 k-points) on 16 vCPUs, summing to 12 min.", "UppASD, classical Heisenberg Monte Carlo temperature scan with the model's ground state (1 spin and 4 couplings per cell, supercells of some thousands of spins): 27 s on 16 vCPUs (AMD EPYC).", "Together these used 3.4 vCPU-hours."]}}